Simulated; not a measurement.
{"formula": "La3Au8Sn3", "space_group": "Immm", "property": "Mössbauer parameters", "of": {"nucleus": "119Sn"}, "method": {"name": "r²SCAN", "program": "dft", "known_error": "In our tests its isomer shifts missed 27 measured ones by 0.12 mm/s on average, and its splittings were typically a quarter off, and too large for tin(II)."}, "notes": ["The parameters are for atoms at rest. Velocities are for the γ ray of 23.87 keV. The splitting has the sign of eQVzz, for the excited level's tabulated quadrupole moment Q of −132 mb (Stone, IAEA, INDC(NDS)-0833, 2021). A site's number counts its element's sites in the structure's order.", "The isomer shift is against CaSnO₃ or SnO₂, from the density at the nucleus by a straight line that is fitted to the measured shifts of 27 sites. How well it ranks similar crystals hasn't been tested.", "Spin–orbit coupling is left out, which can move the gradients at and beside Au and Sn. In our tests it moved some heavy elements' by next to nothing, and Bi's in Bi₂Se₃ by over half."], "structure": {"cell": {"a": 4.644, "b": 10.083, "c": 13.838}, "sites": [["La", "2a", 0, 0, 0], ["La", "4i", 0, 0, 0.2999], ["Au", "8l", 0, 0.2849, 0.1381], ["Au", "8l", 0, 0.3662, 0.3344], ["Sn", "2d", 0.5, 0, 0.5], ["Sn", "4h", 0, 0.218, 0.5]], "relaxed_in": "r²SCAN", "starting_structure": "a calculated one from the Alexandria database"}, "values": {"sites": {"Sn1": {"isomer_shift_mm_per_s": 2.29, "quadrupole_splitting_mm_per_s": 1.68, "Vzz_1e21_V_per_m2": -20.3, "asymmetry": 0.05, "Vzz_axis": "along c"}, "Sn2": {"isomer_shift_mm_per_s": 1.98, "quadrupole_splitting_mm_per_s": -1.11, "Vzz_1e21_V_per_m2": 13.3, "asymmetry": 0.21, "Vzz_axis": "along a"}}, "mean_isomer_shift_mm_per_s": 2.08}, "ground_state": {"method": "r²SCAN", "program": "dft", "energy_above_hull_meV_per_atom": 58, "magnetic_order": "none"}, "notes_on_the_results": {"notes": ["By Löwdin's projections, Sn1's valence shell holds 1.57 s and 2.73 p electrons, of which the p orbital along the axis of Vzz holds 1.14 electrons, and the two across it 0.80 each on average; Sn2's valence shell holds 1.52 s and 3.02 p electrons, of which the p orbital along the axis of Vzz holds 0.92 electrons, and the two across it 1.05 each on average. These counts move charge from anions to cations, so they compare only between sites with like neighbours, and to about 0.03 electron. In our tests such counts followed large changes of a gradient, but not always those of about 10%. In a few test crystals an s electron was worth about +3.6 mm/s of shift, and a p electron −0.4.", "The remaining notes are on the crystal's structure and ground state.", "Another structure of this formula, one from Alexandria in space group C2/m, lies 48 meV per atom below the crystal."]}, "run_times": {"this_property": ["r²SCAN single point with electric field gradients, 2 runs (14 atoms): 19 s (288 k-points) and 20 s (675 k-points) on 16 vCPUs.", "r²SCAN single point (14 atoms, 288 k-points): 13 s on 16 vCPUs (AMD EPYC).", "Together these used 14 vCPU-minutes."]}}